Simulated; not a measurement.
{"formula": "Al2GeTe4", "space_group": "I-4", "property": "orbital make-up of the electronic states", "method": {"name": "r²SCAN+rVV10, with Löwdin's projections of the states", "program": "our DFT code", "known_error": "In our tests on 61 crystals, our DFT code and VASP agreed within 0.05 eV on a centre and 1 point on a share nine times in ten, but another choice of orbitals often changes a share by 10 to 60% of itself, and typically moves a centre by 0.1 eV, or by 0.3 for an early metal's d and 0.7 for a metal's p."}, "notes": ["Our DFT code projects the states on free atoms' orbitals, made orthogonal by Löwdin's method, and our own script averages over energy, so counts and shares are approximate.", "A shell's centre is the mean energy of the middle 80% of its filled states, over all its element's atoms, and its marks are the means around their 10% and 90% points. Its count includes its share of the bonds, so a formally empty shell has one too.", "Energies are from the valence-band top, and states are counted down to −17 eV. A shell may have gaps between its marks, so its centre is a mean and needn't be a level. Weight in a distant band can pull a mark far out, and the centre too.", "The shares of the highest filled and the lowest empty state are means over any states that are degenerate with them. Those within 0.3 eV can differ, since a flatter band nearby can outweigh that state.", "The rest of the states lies in shells that aren't named, such as most elements' outer s, or in no orbital, as between the atoms.", "These states are calculated without spin–orbit coupling, which would split Te 5p.", "The remaining notes are on the crystal's structure and ground state.", "Without spin–orbit coupling, a narrow gap in r²SCAN+rVV10 of a compound of Sb, Te, Hg or Tl can be too wide as well as too narrow."], "values": {"filled_shells": {"Al 3p": {"electrons_per_atom": 1.8, "centre_eV": null, "lower_mark_eV": null, "upper_mark_eV": -2.1}, "Ge 4s": {"electrons_per_atom": 1.9, "centre_eV": -7.47, "lower_mark_eV": -10.8, "upper_mark_eV": -0.7}, "Ge 4p": {"electrons_per_atom": 2.0, "centre_eV": null, "lower_mark_eV": null, "upper_mark_eV": -2.0}, "Te 5s": {"electrons_per_atom": 1.7, "centre_eV": -11.66, "lower_mark_eV": -12.5, "upper_mark_eV": -7.3}, "Te 5p": {"electrons_per_atom": 4.3, "centre_eV": -3.1, "lower_mark_eV": -5.8, "upper_mark_eV": -1.2}}, "shares_within_0.3_eV_of_the_valence_band_top_percent": {"Te 5p": 74, "Ge 4s": 17, "Al 3p": 3, "Ge 4p": 1, "Te 5s": 1, "the rest": 3}, "shares_within_0.3_eV_of_the_conduction_band_bottom_percent": {"Ge 4p": 47, "Al 3p": 19, "Te 5p": 14, "Te 5s": 8, "the rest": 12}, "shares_of_the_highest_filled_state_percent": {"Te 5p": 78, "Ge 4s": 18, "Al 3p": 1, "Ge 4p": 1, "Te 5s": 1, "the rest": 2}, "shares_of_the_lowest_empty_state_percent": {"Ge 4p": 49, "Al 3p": 19, "Te 5p": 10, "Te 5s": 7, "the rest": 14}}, "structure": {"cell": {"a": 6.385, "c": 11.414}, "sites": [["Al", "2a", 0, 0, 0], ["Al", "2c", 0, 0.5, 0.25], ["Ge", "2b", 0, 0, 0.5], ["Te", "8g", 0.2257, 0.2365, 0.8604]], "relaxed_in": "r²SCAN+rVV10", "starting_structure": "a calculated one from the Open Quantum Materials Database"}, "ground_state": {"method": "r²SCAN+rVV10", "program": "our DFT code", "energy_above_hull_meV_per_atom": 98, "magnetic_order": "none"}, "notes_on_the_results": {"notes": ["Part of Al 3p lies far down, among the s bands, which pull its lower mark down to −11.9 eV, and can pull its centre too, which comes out at −5.48 eV, so neither is given as a value.", "Part of Ge 4p lies far down, among the s bands, which pull its lower mark down to −9.1 eV, and can pull its centre too, which comes out at −3.67 eV, so neither is given as a value."]}, "run_times": {"this_property": ["Our DFT code, r²SCAN+rVV10 single point with density of states (7 atoms, 6×6×6 k-mesh, 10×10×10 k-mesh for the density of states): 29 s on 16 vCPUs (AMD EPYC)."]}}